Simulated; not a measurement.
{"material": "amorphous Ta₈₀Y₁₄Al₆ oxide", "nominal_atomic_percent": {"Al": 1.82, "O": 69.7, "Ta": 24.24, "Y": 4.24}, "how_its_cells_were_made": "The learned potential PET-MAD-S 1.6 cooled 6 melts of about 99 atoms (starting temperature 4200 to 4500 K) at 93 to 99 K/ps, with its pressure corrected to DFT's, to 45% of their starting temperature, and then to 300 K in a few ps. VASP, in r²SCAN+rVV10 without spin, then relaxed each glass's atoms and volume at 0 K. Springs kept the hot anions from pairing. So fast a quench leaves more disorder than a real glass has, and the composition may really crystallise or unmix.", "cell": "Number 1 of 6. One cell's values scatter about the glass's.", "atoms_in_the_cell": {"Al": 2, "O": 69, "Ta": 24, "Y": 4}, "structure": {"method": "A learned potential's quench, last relaxed in r²SCAN+rVV10 by our DFT code.", "cubic_cell_side_angstrom": 11.065, "positions_angstrom": {"Al": [[4.41, 8.79, 6.89], [8.27, 3.44, 10.39]], "O": [[8.33, 10.08, 1.04], [7.72, 7.48, 8.69], [5.63, 9.27, 5.72], [3.86, 5.72, 2.36], [2.43, 5.08, 0.09], [8.73, 7.53, 5.6], [0.94, 2.89, 0.71], [10.1, 0.97, 6.64], [5.5, 3.25, 6.93], [10.68, 7.39, 8.9], [1.14, 7.62, 4.14], [10.04, 3.18, 10.33], [3.86, 4.4, 8.48], [9.55, 3.93, 2.54], [7.63, 0.41, 6.09], [5.2, 1.28, 5.19], [6.29, 5.14, 8.64], [7.36, 2.69, 9.1], [3.65, 9.48, 3.69], [2.11, 6.22, 7.58], [10.72, 5.77, 0.54], [7.55, 7.39, 0.6], [5.19, 3.54, 10.63], [9.15, 9.47, 7.62], [5.92, 10.79, 3.19], [7.05, 10.95, 8.77], [4.87, 7.21, 7.47], [1.62, 0.25, 5.92], [10.06, 1.23, 1.35], [6.05, 8.72, 10.2], [4.99, 6.32, 10.64], [5.74, 10.83, 0.46], [2.67, 8.71, 6.71], [0.0, 7.68, 6.51], [7.26, 2.46, 3.64], [2.82, 2.49, 6.96], [1.33, 1.28, 9.59], [8.96, 5.64, 7.22], [0.25, 10.77, 3.22], [3.71, 3.17, 1.61], [4.86, 7.08, 4.16], [2.17, 0.89, 1.9], [5.08, 3.79, 4.11], [2.76, 2.39, 4.19], [0.83, 4.26, 5.94], [4.94, 8.61, 1.77], [0.95, 4.21, 8.91], [6.05, 4.93, 1.66], [10.05, 5.97, 4.15], [7.11, 8.52, 2.96], [7.8, 2.59, 0.82], [8.69, 0.41, 3.3], [0.07, 10.37, 0.25], [3.34, 10.41, 10.48], [2.14, 8.93, 1.31], [1.17, 9.81, 8.67], [7.99, 5.17, 10.68], [9.59, 0.74, 9.35], [7.5, 5.8, 3.54], [2.11, 7.77, 9.77], [6.41, 5.48, 5.76], [9.93, 8.44, 2.65], [4.7, 1.29, 9.05], [1.16, 4.3, 3.02], [3.62, 4.77, 5.97], [10.26, 9.76, 5.17], [10.88, 2.16, 4.13], [4.37, 10.0, 8.12], [9.09, 3.89, 5.21]], "Ta": [[10.89, 4.08, 4.35], [10.48, 8.0, 4.55], [4.32, 4.87, 0.62], [1.77, 9.4, 10.59], [8.7, 0.14, 7.7], [5.47, 10.51, 9.62], [8.72, 2.29, 2.35], [0.04, 0.42, 5.09], [4.1, 2.79, 5.45], [2.11, 4.35, 7.43], [6.79, 6.55, 10.03], [9.33, 7.47, 7.66], [6.91, 0.8, 4.4], [8.32, 5.57, 5.4], [0.68, 4.5, 10.79], [10.04, 10.31, 1.96], [5.07, 5.42, 7.17], [10.86, 1.36, 10.56], [2.15, 2.66, 2.37], [5.53, 2.98, 8.87], [5.59, 5.41, 3.42], [5.47, 8.9, 3.91], [1.39, 7.96, 7.87], [6.7, 9.09, 1.09]], "Y": [[2.82, 7.59, 2.88], [2.56, 0.4, 7.96], [8.94, 6.08, 1.79], [3.83, 10.63, 1.75]]}}, "density": {"method": "The volume that VASP's r²SCAN+rVV10 gave after the learned potential's quench.", "known_error": "It was 4% from the measured density (root mean square) in 45 oxide glasses and dense films.", "g_per_cm3": 7.18}, "thermal_conductivity": {"method": "Calculated by the harmonic theory of Allen and Feldman, in r²SCAN+rVV10 without spin, by our plane-wave PAW DFT code. That relaxed the cell's atoms again at its volume, to 0.003 eV/Å, and found its force constants by perturbation theory, at 500 eV and Γ. They were interpolated to 4×4×4 wavevectors, with the long-ranged forces of the Born charges. A mode's diffusivity sums its couplings to the others by the heat flux, and we gave that sum's delta function a Gaussian's standard deviation of 1.1 meV, which is four spacings of the lower half of the modes. The modes have Bose–Einstein statistics, and the structure is frozen at every temperature. Anharmonicity, the long free paths of sound waves, any electrons' heat and a film's interfaces are left out.", "known_error": "It usually reads low, and it failed its check on films. For about 55 bulk oxide glasses at room temperature, it gave a median 0.8 of the measured value, and 0.65 to 1.1 for eight in ten. About a quarter of those were measured as diffusivities, which we multiplied by our own heat capacities. For 19 oxide and nitride films the median was 0.8 too, but that range was 0.5 to 1.6, and it predicted the changes between one laboratory's films no better than assuming none. In–Zn and In–Ga–Zn oxides read 0.45 to 0.75, and no oxide of Hf or Zr could be checked. Other temperatures are nearly unchecked, and the cold values can be much lower still, as Si₃N₄'s was at 100 K.", "at_300_k_w_per_m_k": 0.655, "along_x_y_and_z_at_300_k_w_per_m_k": [0.663, 0.618, 0.682], "by_temperature_w_per_m_k": {"100 K": 0.339, "150 K": 0.457, "200 K": 0.543, "250 K": 0.607, "300 K": 0.655, "400 K": 0.718, "500 K": 0.755, "600 K": 0.778}}, "dielectric_response": {"method": "Perturbation theory in r²SCAN+rVV10 by our DFT code, on a shifted 2×2×2 mesh, with the ions' part from the harmonic modes at Γ. One soft mode can dominate that part in a cell.", "known_error": "These weren't themselves checked against measurements. In 356 oxide cells both constants were a median 2% above those of a method in VASP, whose static constant erred by about 25% against measured oxides. That one was 1.6 to 1.8 times too high for five of nine films with much La or Zr, and only 0.4 to 0.6 of the four highest measured constants, those of Nb₂O₅, SrTa₂O₆, LaLuO₃ and a bismuth borate.", "electronic_dielectric_constant": 4.11, "static_dielectric_constant": 18.4, "mean_born_charges_e": {"Al": 3.33, "O": -2.42, "Ta": 5.99, "Y": 4.16}}, "run_times": ["r²SCAN+rVV10 relaxation, perturbation theory with a field and Allen–Feldman sums in our DFT code (99 atoms): 700 s on 16 vCPUs (AMD EPYC)."]}